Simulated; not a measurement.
{"formula": "Cs2CuAuBr2Cl4", "space_group": "I4/mmm", "property": "orbital make-up of the electronic states", "method": {"name": "r²SCAN+rVV10, with Löwdin's projections of the states", "program": "our DFT code", "known_error": "In our tests on 61 crystals, our DFT code and VASP agreed within 0.05 eV on a centre and 1 point on a share nine times in ten, but another choice of orbitals often changes a share by 10 to 60% of itself, and typically moves a centre by 0.1 eV, or by 0.3 for an early metal's d and 0.7 for a metal's p."}, "notes": ["Our DFT code projects the states on free atoms' orbitals, made orthogonal by Löwdin's method, and our own script averages over energy, so counts and shares are approximate.", "A shell's centre is the mean energy of the middle 80% of its filled states, over all its element's atoms, and its marks are the means around their 10% and 90% points. Its count includes its share of the bonds, so a formally empty shell has one too.", "Energies are from the valence-band top, and states are counted down to −12 eV, or −17 for Cs 5p, Br 4p and Cl 3p. A shell may have gaps between its marks, so its centre is a mean and needn't be a level. Weight in a distant band can pull a mark far out, and the centre too.", "The shares of the highest filled and the lowest empty state are means over any states that are degenerate with them. Those within 0.3 eV can differ, since a flatter band nearby can outweigh that state.", "The rest of the states lies in shells that aren't named, such as most elements' outer s, or in no orbital, as between the atoms. Most metals' empty p shells aren't projected on, so their neighbours' counts and shares take in part of that weight.", "The empty d shell of Cs isn't projected on, so the other atoms' shares take in part of that weight.", "These states are calculated without spin–orbit coupling, which would split Au 5d, Br 4p and Cs 5p.", "The remaining notes are on the crystal's structure and ground state.", "r²SCAN binds monovalent Cu in halides too weakly against divalent Cu and the metal, by 0.3 to 0.5 eV for each Cu atom in our tests against measurement. So it makes the real CuCl, CuBr and CuI unstable, and halides with less Cu too stable.", "r²SCAN+rVV10 puts Cu's and Ag's filled d levels too high, so such a compound's gap is typically 1 to 2 eV too narrow, and can close."], "values": {"filled_shells": {"Cs 5p": {"electrons_per_atom": 6.0, "centre_eV": -7.25, "lower_mark_eV": -7.4, "upper_mark_eV": -6.9}, "Cu 3d": {"electrons_per_atom": 9.6, "centre_eV": -1.5, "lower_mark_eV": -3.2, "upper_mark_eV": -0.7}, "Au 5d": {"electrons_per_atom": 9.2, "centre_eV": -4.18, "lower_mark_eV": -6.1, "upper_mark_eV": -1.7}, "Br 4p": {"electrons_per_atom": 5.6, "centre_eV": -2.18, "lower_mark_eV": -4.2, "upper_mark_eV": -0.8}, "Cl 3p": {"electrons_per_atom": 5.5, "centre_eV": -2.96, "lower_mark_eV": -5.6, "upper_mark_eV": -1.6}}, "shares_within_0.3_eV_of_the_valence_band_top_percent": {"Cu 3d": 47, "Br 4p": 21, "Cl 3p": 15, "Au 5d": 4, "the rest": 13}, "shares_within_0.3_eV_of_the_conduction_band_bottom_percent": {"Cl 3p": 51, "Au 5d": 28, "Cu 3d": 9, "Br 4p": 8, "the rest": 5}, "shares_of_the_highest_filled_state_percent": {"Cu 3d": 47, "Br 4p": 24, "Cl 3p": 14, "Au 5d": 3, "the rest": 13}, "shares_of_the_lowest_empty_state_percent": {"Cl 3p": 56, "Au 5d": 33, "Br 4p": 6, "the rest": 5}}, "structure": {"cell": {"a": 7.201, "c": 11.006}, "sites": [["Cs", "4d", 0, 0.5, 0.25], ["Cu", "2a", 0, 0, 0], ["Au", "2b", 0, 0, 0.5], ["Br", "4e", 0, 0, 0.2089], ["Cl", "8h", 0.2677, 0.2677, 0]], "relaxed_in": "r²SCAN+rVV10", "starting_structure": "a calculated one from the Open Quantum Materials Database"}, "ground_state": {"method": "r²SCAN+rVV10", "program": "our DFT code", "energy_above_hull_meV_per_atom": 30, "magnetic_order": "none"}, "notes_on_the_results": {"notes": ["The highest energy at which Cs 5p holds most of the states is −7.13 eV, and the next band begins 0.55 eV above that."]}, "run_times": {"this_property": ["Our DFT code, r²SCAN+rVV10 single point with density of states (10 atoms, 6×6×6 k-mesh, 10×10×10 k-mesh for the density of states): 11 s on 16 vCPUs (AMD EPYC)."]}}